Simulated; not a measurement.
{"formula": "CuCrV4O12", "space_group": "C2", "property": "infrared spectrum", "method": {"name": "r²SCAN+U (U = 1 eV on Cr and 1 eV on V), from the harmonic vibrations at Γ and the Born charges, with those charges from Berry phases, and with the electronic permittivity in HSE06", "program": "dft", "known_error": "In our tests of r²SCAN on 200 measured infrared and Raman lines of 41 crystals, half of the frequencies were within 1.6% and nine in ten within 7%, soft ones worst, but no intensity was compared with a measurement; none of those tests was on a magnet."}, "notes": ["In our tests HSE06's electronic permittivity was 5% below the measured one in MnO, and 7 to 25% below PBEsol+U's in four oxides.", "By symmetry, the optical modes are 25A + 26B, seen in both Raman and infrared spectra.", "Only a few kinds of bond are examined in naming a mode's motion, so it may also stretch others.", "The lines are at their harmonic, transverse frequencies. Stability away from Γ wasn't calculated. Intensities are areas, averaged over directions and for a mole of the formula as it's written. A relative one has the largest as 100. Brackets give the direction of the field that is absorbed. Only the main shares of the kinetic energy are given.", "The remaining notes are on the crystal's structure and ground state.", "r²SCAN binds monovalent Cu in oxides too weakly against divalent Cu and the metal, by about 0.1 eV for each Cu atom in our test against measurement. So it makes Cu₂O unstable against CuO and Cu, though the real one is stable.", "In our tests on oxides, the gap in r²SCAN with a U missed measured ones by 0.5 eV on average, and was about as often too wide as too narrow.", "r²SCAN+U can choose the wrong magnetic order, or give one to a crystal that really has none."], "caution": "The crystal's structure or ground state is in some doubt; see the notes after the results.", "structure": {"cell": {"a": 9.846, "b": 8.798, "c": 5.788, "beta": 110.06}, "sites": [["Cu", "2a", 0, 0.0016, 0], ["Cr", "2b", 0, 0.1724, 0.5], ["V", "4c", 0.1987, 0.5019, 0.4851], ["V", "4c", 0.208, 0.6852, 0.0015], ["O", "4c", 0.1083, 0.1688, 0.8624], ["O", "4c", 0.1198, 0.0089, 0.4262], ["O", "4c", 0.1302, 0.5874, 0.195], ["O", "4c", 0.1377, 0.323, 0.4676], ["O", "4c", 0.1474, 0.6077, 0.6985], ["O", "4c", 0.1561, 0.8627, 0.9869]], "relaxed_in": "r²SCAN+U (U = 1 eV on Cr and 1 eV on V)", "starting_structure": "a calculated one from the Alexandria database"}, "values": {"infrared_active_lines": 51, "strongest_line_cm-1": 670, "its_intensity_km_per_mol": 8651, "total_intensity_km_per_mol": 21341, "highest_polar_longitudinal_frequency_cm-1": 977, "lines": [{"frequency_cm-1": 62, "symmetry": "B (⊥ b)", "relative_intensity": 0, "raman_active": true, "kinetic_energy": "Cu 69%, O 20%"}, {"frequency_cm-1": 88, "symmetry": "B (⊥ b)", "relative_intensity": 0, "raman_active": true, "kinetic_energy": "O 60%, Cu 20%, V 19%"}, {"frequency_cm-1": 94, "symmetry": "A (∥ b)", "relative_intensity": 0, "raman_active": true, "kinetic_energy": "O 44%, V 37%, Cu 19%"}, {"frequency_cm-1": 96, "symmetry": "B (⊥ b)", "relative_intensity": 0, "raman_active": true, "kinetic_energy": "O 66%, V 24%"}, {"frequency_cm-1": 111, "symmetry": "A (∥ b)", "relative_intensity": 0, "raman_active": true, "kinetic_energy": "Cu 37%, O 32%, V 31%"}, {"frequency_cm-1": 122, "symmetry": "A (∥ b)", "relative_intensity": 0, "raman_active": true, "kinetic_energy": "O 79%"}, {"frequency_cm-1": 131, "symmetry": "B (⊥ b)", "relative_intensity": 0, "raman_active": true, "kinetic_energy": "Cu 40%, O 31%, V 18%"}, {"frequency_cm-1": 143, "symmetry": "A (∥ b)", "relative_intensity": 0, "raman_active": true, "kinetic_energy": "O 53%, V 40%"}, {"frequency_cm-1": 166, "symmetry": "A (∥ b)", "relative_intensity": 0, "raman_active": true, "kinetic_energy": "O 55%, V 26%"}, {"frequency_cm-1": 176, "symmetry": "B (⊥ b)", "relative_intensity": 0, "raman_active": true, "kinetic_energy": "O 75%"}, {"frequency_cm-1": 197, "symmetry": "B (⊥ b)", "relative_intensity": 0, "raman_active": true, "kinetic_energy": "O 46%, V 28%, Cr 19%"}, {"frequency_cm-1": 198, "symmetry": "B (⊥ b)", "relative_intensity": 0, "raman_active": true, "kinetic_energy": "O 74%, V 15%"}, {"frequency_cm-1": 202, "symmetry": "A (∥ b)", "relative_intensity": 0, "raman_active": true, "kinetic_energy": "O 71%, V 22%"}, {"frequency_cm-1": 211, "symmetry": "B (⊥ b)", "relative_intensity": 0, "raman_active": true, "kinetic_energy": "O 62%, V 34%"}, {"frequency_cm-1": 220, "symmetry": "A (∥ b)", "relative_intensity": 0, "raman_active": true, "kinetic_energy": "O 61%, V 29%"}, {"frequency_cm-1": 221, "symmetry": "B (⊥ b)", "relative_intensity": 0, "raman_active": true, "kinetic_energy": "O 64%, V 28%"}, {"frequency_cm-1": 223, "symmetry": "A (∥ b)", "relative_intensity": 0, "raman_active": true, "kinetic_energy": "O 87%"}, {"frequency_cm-1": 234, "symmetry": "B (⊥ b)", "relative_intensity": 0, "raman_active": true, "kinetic_energy": "O 70%, V 20%"}, {"frequency_cm-1": 249, "symmetry": "A (∥ b)", "relative_intensity": 0, "raman_active": true, "kinetic_energy": "O 60%, V 28%"}, {"frequency_cm-1": 277, "symmetry": "A (∥ b)", "relative_intensity": 0, "raman_active": true, "kinetic_energy": "O 87%"}, {"frequency_cm-1": 282, "symmetry": "B (⊥ b)", "relative_intensity": 0, "raman_active": true, "kinetic_energy": "O 90%"}, {"frequency_cm-1": 295, "symmetry": "B (⊥ b)", "relative_intensity": 0, "raman_active": true, "kinetic_energy": "O 80%"}, {"frequency_cm-1": 301, "symmetry": "A (∥ b)", "relative_intensity": 0, "raman_active": true, "kinetic_energy": "O 81%, V 19%"}, {"frequency_cm-1": 304, "symmetry": "B (⊥ b)", "relative_intensity": 0, "raman_active": true, "kinetic_energy": "O 69%, V 18%"}, {"frequency_cm-1": 323, "symmetry": "B (⊥ b)", "relative_intensity": 3, "raman_active": true, "kinetic_energy": "O 69%, Cr 25%"}, {"frequency_cm-1": 334, "symmetry": "A (∥ b)", "relative_intensity": 0, "raman_active": true, "kinetic_energy": "O 65%, V 23%"}, {"frequency_cm-1": 342, "symmetry": "A (∥ b)", "relative_intensity": 0, "raman_active": true, "kinetic_energy": "O 85%"}, {"frequency_cm-1": 357, "symmetry": "B (⊥ b)", "relative_intensity": 0, "raman_active": true, "kinetic_energy": "O 90%"}, {"frequency_cm-1": 361, "symmetry": "A (∥ b)", "relative_intensity": 0, "raman_active": true, "kinetic_energy": "O 88%"}, {"frequency_cm-1": 374, "symmetry": "A (∥ b)", "relative_intensity": 4, "raman_active": true, "kinetic_energy": "O 62%, Cr 23%, V 15%"}, {"frequency_cm-1": 380, "symmetry": "B (⊥ b)", "relative_intensity": 7, "raman_active": true, "kinetic_energy": "O 70%, Cr 27%"}, {"frequency_cm-1": 386, "symmetry": "B (⊥ b)", "relative_intensity": 9, "raman_active": true, "kinetic_energy": "Cr 47%, O 43%"}, {"frequency_cm-1": 403, "symmetry": "A (∥ b)", "relative_intensity": 0, "raman_active": true, "kinetic_energy": "O 93%"}, {"frequency_cm-1": 418, "symmetry": "B (⊥ b)", "relative_intensity": 0, "raman_active": true, "kinetic_energy": "O 90%"}, {"frequency_cm-1": 432, "symmetry": "A (∥ b)", "relative_intensity": 6, "raman_active": true, "kinetic_energy": "O 86%"}, {"frequency_cm-1": 491, "symmetry": "B (⊥ b)", "relative_intensity": 0, "raman_active": true, "kinetic_energy": "O 60%, V 40%"}, {"frequency_cm-1": 535, "symmetry": "A (∥ b)", "relative_intensity": 0, "raman_active": true, "kinetic_energy": "O 60%, V 40%"}, {"frequency_cm-1": 594, "symmetry": "B (⊥ b)", "relative_intensity": 4, "raman_active": true, "kinetic_energy": "V 63%, O 37%", "motion": "stretches V–O"}, {"frequency_cm-1": 597, "symmetry": "A (∥ b)", "relative_intensity": 0, "raman_active": true, "kinetic_energy": "V 56%, O 44%", "motion": "stretches V–O"}, {"frequency_cm-1": 670, "symmetry": "B (⊥ b)", "relative_intensity": 100, "raman_active": true, "kinetic_energy": "O 77%, V 23%", "motion": "stretches V–O"}, {"frequency_cm-1": 679, "symmetry": "A (∥ b)", "relative_intensity": 0, "raman_active": true, "kinetic_energy": "O 78%, V 22%", "motion": "stretches V–O"}, {"frequency_cm-1": 753, "symmetry": "B (⊥ b)", "relative_intensity": 26, "raman_active": true, "kinetic_energy": "O 70%, V 30%", "motion": "stretches V–O"}, {"frequency_cm-1": 766, "symmetry": "A (∥ b)", "relative_intensity": 7, "raman_active": true, "kinetic_energy": "O 72%, V 28%", "motion": "stretches V–O"}, {"frequency_cm-1": 809, "symmetry": "B (⊥ b)", "relative_intensity": 28, "raman_active": true, "kinetic_energy": "O 69%, V 31%", "motion": "stretches V–O"}, {"frequency_cm-1": 835, "symmetry": "A (∥ b)", "relative_intensity": 12, "raman_active": true, "kinetic_energy": "O 67%, V 33%", "motion": "stretches V–O"}, {"frequency_cm-1": 862, "symmetry": "B (⊥ b)", "relative_intensity": 2, "raman_active": true, "kinetic_energy": "O 74%, V 25%", "motion": "stretches V–O"}, {"frequency_cm-1": 874, "symmetry": "A (∥ b)", "relative_intensity": 21, "raman_active": true, "kinetic_energy": "O 86%", "motion": "stretches V–O"}, {"frequency_cm-1": 910, "symmetry": "B (⊥ b)", "relative_intensity": 0, "raman_active": true, "kinetic_energy": "O 95%", "motion": "stretches V–O"}, {"frequency_cm-1": 928, "symmetry": "A (∥ b)", "relative_intensity": 9, "raman_active": true, "kinetic_energy": "O 87%", "motion": "stretches V–O"}, {"frequency_cm-1": 932, "symmetry": "A (∥ b)", "relative_intensity": 0, "raman_active": true, "kinetic_energy": "O 80%, V 20%", "motion": "stretches V–O"}, {"frequency_cm-1": 944, "symmetry": "B (⊥ b)", "relative_intensity": 1, "raman_active": true, "kinetic_energy": "O 74%, V 26%", "motion": "stretches V–O"}]}, "ground_state": {"method": "r²SCAN+U", "program": "dft", "energy_above_hull_meV_per_atom": 26, "magnetic_order": "ferromagnetic", "kind_of_order_is_decided_in_this_method": false}, "notes_on_the_results": {"notes": ["The Born charges, as means over directions and each element's atoms, are 0.68 for Cu, 4.32 for Cr, 4.47 for V and −1.91 for O. A line's dipole needn't follow from the mean Born charges, since their principal values run from 0.40 to 0.98 for Cu, from 3.41 to 5.20 for Cr, from 3.29 to 5.96 for V and from −5.63 to −0.49 for O.", "The remaining notes are on the crystal's structure and ground state.", "The magnetic order is undecided, since the lowest states are too close to rank with confidence.", "The gap depends on the order: in r²SCAN+U and on the same k-points, another state, with opposed spins and no net moment, has a gap that is 0.11 eV wider."]}, "run_times": {"this_property": ["r²SCAN+U finite-difference Γ-point phonons with their ground state (18 atoms, 168 k-points, spin-polarised): 52 min on 16 vCPUs (Intel Xeon).", "r²SCAN+U single point with Berry-phase polarisation, 55 runs (18 atoms, 252 k-points, spin-polarised): 29 s to 2.4 min each on 16 vCPUs, summing to 69 min.", "HSE06 single point (18 atoms, 36 k-points, spin-polarised): 76 s on 16 vCPUs (Intel Xeon).", "HSE06 DFPT permittivity and Born charges with their ground state (18 atoms, 36 k-points, further k-points of its own for the field's response, spin-polarised): 7.5 min on 32 vCPUs (Intel Xeon).", "Together these used 37 vCPU-hours."]}}